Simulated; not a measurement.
{"formula": "MnRh4Al5", "space_group": "P4/mmm", "property": "Bader charges", "method": {"name": "r²SCAN, with Bader's analysis of the density", "program": "our DFT code", "known_error": "In our tests on over 100 crystals, our DFT code's and VASP's mean charges of an element differed by 0.01 e in the median, and by about 0.3 e at most, in perchlorates, where our DFT code's match a calculation with all the electrons."}, "notes": ["Sites are numbered by element in the order of the structure's list, and are given only where an element's atoms differ by 0.05 e or more.", "A Bader charge is not an oxidation state: in a salt it's usually smaller, and in an alloy it also counts how the atoms share the space.", "Our own script averages the atoms' charges, and gives any maximum of the density on a bond between two like atoms of a non-metal or metalloid to those atoms.", "Electrons between the atoms, as in an electride, count as an atom's unless the density has a maximum there.", "The remaining notes are on the crystal's structure and ground state.", "r²SCAN can give a metal moments that are too large, or that the real one lacks, and can choose the wrong order."], "caution": "The crystal's structure or ground state is in some doubt; see the notes after the results.", "structure": {"cell": {"a": 2.948, "c": 15.338}, "sites": [["Mn", "1a", 0, 0, 0], ["Rh", "2g", 0, 0, 0.2055], ["Rh", "2g", 0, 0, 0.4022], ["Al", "1d", 0.5, 0.5, 0.5], ["Al", "2h", 0.5, 0.5, 0.1056], ["Al", "2h", 0.5, 0.5, 0.3027]], "relaxed_in": "r²SCAN", "starting_structure": "a calculated one from the Alexandria database"}, "values": {"mean_charges_e": {"Mn": -0.62, "Rh": -2.14, "Al": 1.84}, "charges_of_unlike_sites_e": {"Rh1": -2.2, "Rh2": -2.08, "Al1": 2.11, "Al2": 1.44, "Al3": 2.1}, "mean_basin_volumes_Å3": {"Mn": 16.3, "Rh": 21.6, "Al": 6.1}}, "ground_state": {"method": "r²SCAN", "program": "our DFT code", "energy_above_hull_meV_per_atom": 14, "magnetic_order": "ferromagnetic", "kind_of_order_is_decided_in_this_method": false}, "notes_on_the_results": {"notes": ["The remaining notes are on the crystal's structure and ground state.", "The magnetic order is undecided, since the lowest states are too close to rank with confidence."]}, "run_times": {"this_property": ["Our DFT code, r²SCAN single point with Bader charges (10 atoms, 1,024 k-points, spin-polarised): 33 s on 16 vCPUs (AMD EPYC)."]}}